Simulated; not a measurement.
{"material": "amorphous SiO₂/largely crystalline HfO₂ with an oxide layer of 50% Mo and 50% Zr", "family": "dipole layers between amorphous silica and largely crystalline hafnia", "design": {"dopant": "Zr", "codopant": "Mo", "share": 50}, "added_cations_1e14_per_cm2": {"Mo": 3.63, "Zr": 3.63}, "method": "Learned potentials made this structure. NEP89 quenched the two films, and PET-MAD relaxed them, and then, with every mass set to 25 u, melted the middle of the stack at 5000 K, held it at 3200 K for 4.5 ps, cooled it to 1400 K in 9 ps and then to 100 K, and relaxed it. r²SCAN at 500 eV (PAW, Γ point, dipole correction) then relaxed it for up to 12 steps, towards 0.12 eV/Å. Atoms tagged 0 stayed where the potentials put them, and those tagged 2 moved as one body. The undoped stacks' and crystalline oxides' values were calculated beforehand in the DFT code, with the same PAW files. A threshold shift is the vacuum step of a blank, which is the same stack with a layer of HfO₂, less this stack's.", "check_against_measurements": "This method missed its check: for six elements, differences between mean shifts were 0.32 V off, where 0.25 was allowed and predicting no change gives 0.44. That supports a large change's direction, and not its size. The other quantities are unchecked. No measured shift was compared for Mo. No measured shift was compared for Zr.", "limits": "There is no silicon channel, gate metal or fixed charge, and the layer was put at the interface by hand. The potentials have no explicit long-range electrostatics. PET-MAD's energies favour large dipoles more than r²SCAN's do, so it probably exaggerates differences between layers. The slab's free faces can set its gap. The melt's height is fixed by an assumed volume for each oxide, which the added thickness mostly repeats.", "note": "This is one small glass. Its step scatters from glass to glass by 0.6 to 1.2 V, depending on the layer, so only the mean of many is a prediction. A state's shares are as the DFT code divides it among the atoms, and another division would give other shares.", "zero_of_the_shifts": "The blank only adds HfO₂ to HfO₂, which should shift nothing, yet its vacuum step lies 0.26 ± 0.05 V from that of the stack with no layer, for an unknown cause. So the zero of these shifts is unsure by about that much, and those from the blank were mostly more negative than the measured ones. This layer's mean shift is negative from the blank and positive from the stack with no layer, so the calculation doesn't show which way it moves a threshold.", "threshold_shift_of_all_cells_V": {"mean": -0.153, "standard_error": 0.071, "cells": 123, "mean_from_the_stack_with_no_layer": 0.115}, "r2SCAN": {"vacuum_step_hafnia_less_silica_eV": -0.392, "slab_gap_eV": 2.538, "highest_filled_state_shares": {"O": 0.96, "Si": 0.0, "Hf": 0.04, "Zr": 0.0, "Mo": 0.0}, "lowest_empty_state_shares": {"O": 0.39, "Si": 0.01, "Hf": 0.0, "Zr": 0.05, "Mo": 0.55}, "threshold_shift_V": -0.753, "largest_force_left_eV_per_angstrom": 0.092, "dopants": {"Mo": {"effective_coordination_number": 4.02, "oxygen_bond_angstrom": 1.794, "share_of_its_oxygens_on_Si": 0.11, "share_of_its_oxygens_on_Hf": 0.44}, "Zr": {"effective_coordination_number": 4.79, "oxygen_bond_angstrom": 2.049, "share_of_its_oxygens_on_Si": 0.29, "share_of_its_oxygens_on_Hf": 0.29}}, "Si_O_Si_bridges": 44, "oxygens_on_one_Si": 8, "O_O_bonds": 0}, "structure_from_the_learned_potentials": {"cell_angstrom": [10.5, 10.5, 30.0], "elements": "O O O O O O O O O Si O O Si Si O Si Si Si O O O O O O O Si O O O O O Si O O O O O O O O O O Si Si Si O Si O O O Si O O O Si Si O O Si Si Si O Si O Si Si O O Si O Si Si O Hf O O Hf Hf Hf O O Hf Hf O O O O Hf O O O O Hf Hf Hf Hf Hf O O O O Hf Hf O O O Hf O Hf O O O Hf Hf O O Hf O O Hf O Hf O O O Hf Hf O O O O O O Hf O O O O O O O O O O O Zr O O O Mo O O O Zr O Mo O O O Zr O O Mo O O O O Mo O Zr O O", "tags": "0110111011010100010100100010011100100001110011011111110100010000010011112111221212211112112211111122211222221222112122222212122111112212221211111111111111111111111111111111", "positions_angstrom": [[2.528, 2.356, 7.752], [2.421, 8.094, 10.929], [9.078, 9.846, 10.639], [9.384, 2.866, 5.48], [2.391, 2.624, 12.163], [0.241, 3.806, 11.797], [3.668, 4.329, 14.754], [5.701, 1.542, 8.138], [4.047, 2.132, 10.128], [1.539, 7.229, 9.873], [9.777, 0.232, 5.749], [1.743, 5.702, 10.293], [1.121, 2.605, 8.526], [7.505, 4.042, 13.484], [4.651, 5.591, 5.21], [5.046, 5.304, 8.364], [5.757, 1.38, 6.525], [10.224, 9.38, 9.6], [10.267, 6.33, 7.565], [7.226, 2.415, 13.264], [6.161, 8.542, 7.867], [0.676, 4.146, 8.37], [8.29, 8.178, 12.438], [8.3, 8.687, 6.198], [2.06, 7.514, 8.35], [2.782, 2.344, 6.134], [2.957, 0.173, 11.47], [6.246, 7.569, 5.424], [6.214, 5.723, 7.332], [0.005, 7.793, 9.918], [1.288, 9.974, 9.602], [9.597, 5.009, 11.475], [2.756, 3.814, 5.446], [6.211, 10.37, 6.05], [6.613, 2.15, 10.601], [10.495, 1.789, 7.685], [9.468, 9.701, 8.204], [2.093, 6.323, 6.041], [4.251, 1.66, 5.912], [4.15, 9.314, 9.49], [1.059, 2.085, 10.03], [6.576, 8.571, 10.414], [6.706, 8.83, 6.37], [8.045, 3.649, 6.066], [2.744, 9.561, 10.313], [4.908, 1.592, 12.551], [3.29, 5.213, 6.028], [8.99, 0.441, 14.379], [0.059, 1.172, 12.31], [4.905, 6.689, 9.284], [3.624, 1.636, 11.599], [5.556, 4.038, 9.194], [7.053, 0.047, 12.065], [10.389, 6.143, 12.329], [1.117, 7.121, 7.079], [6.481, 1.534, 12.099], [1.428, 1.684, 5.485], [7.371, 4.934, 5.238], [9.78, 4.975, 8.331], [0.864, 2.315, 11.588], [6.162, 5.963, 5.727], [6.855, 2.518, 6.089], [9.676, 9.382, 6.633], [8.59, 4.231, 7.506], [10.389, 1.69, 6.053], [5.432, 8.259, 9.282], [3.717, 4.89, 7.558], [0.492, 8.458, 6.388], [7.732, 9.24, 11.373], [9.342, 5.186, 9.89], [5.496, 2.456, 9.459], [10.449, 0.389, 13.745], [3.513, 9.095, 24.79], [7.285, 0.643, 15.425], [9.053, 3.031, 19.636], [5.793, 1.79, 16.104], [1.764, 2.694, 24.36], [1.765, 7.943, 24.358], [8.29, 4.673, 16.734], [7.016, 6.654, 24.726], [5.101, 2.998, 19.452], [3.513, 5.279, 23.26], [5.264, 7.942, 24.358], [8.7, 0.143, 19.14], [6.135, 4.865, 13.611], [0.663, 8.043, 17.586], [6.989, 2.639, 21.04], [0.018, 0.03, 23.259], [10.456, 5.42, 21.02], [3.506, 7.867, 20.171], [0.012, 3.845, 24.784], [5.263, 9.41, 22.97], [1.782, 1.17, 20.57], [5.404, 1.347, 20.616], [5.094, 6.811, 20.693], [10.37, 9.431, 19.054], [7.016, 4.111, 19.678], [8.687, 8.142, 18.828], [0.015, 6.656, 24.726], [3.516, 1.405, 24.732], [1.765, 4.159, 22.968], [8.683, 6.887, 20.43], [6.994, 9.395, 18.852], [8.766, 9.414, 22.966], [1.766, 1.432, 22.778], [8.768, 6.684, 22.772], [8.764, 2.692, 24.353], [0.015, 9.097, 24.784], [8.632, 1.398, 20.691], [7.011, 3.843, 24.779], [5.261, 1.431, 22.772], [7.015, 1.404, 24.723], [0.149, 4.284, 19.307], [1.894, 6.782, 20.619], [5.264, 6.682, 22.775], [0.853, 1.347, 14.772], [5.262, 2.693, 24.353], [8.764, 4.162, 22.965], [8.77, 1.434, 22.77], [0.014, 5.278, 23.258], [1.767, 6.681, 22.775], [7.014, 0.027, 23.257], [10.444, 0.383, 21.11], [3.514, 3.846, 24.786], [6.853, 5.982, 16.494], [7.013, 5.279, 23.258], [3.514, 0.028, 23.264], [1.577, 10.406, 19.13], [6.747, 7.997, 20.387], [5.495, 5.643, 19.101], [3.472, 5.533, 21.205], [3.609, 0.535, 21.113], [1.767, 9.407, 22.966], [8.766, 7.946, 24.354], [6.991, 0.105, 21.1], [3.514, 6.654, 24.73], [0.015, 1.404, 24.73], [5.262, 4.16, 22.964], [1.415, 3.005, 20.083], [7.015, 9.095, 24.783], [4.493, 4.119, 17.095], [7.532, 9.794, 16.83], [8.826, 2.241, 16.359], [6.313, 9.681, 14.588], [5.79, 0.58, 18.777], [4.948, 6.176, 17.263], [7.064, 5.542, 21.165], [2.903, 6.487, 16.78], [0.642, 6.694, 15.204], [4.924, 2.46, 17.581], [5.754, 8.08, 17.598], [4.07, 4.849, 12.074], [8.217, 4.55, 12.116], [2.137, 5.102, 12.11], [5.011, 6.88, 15.017], [10.476, 1.576, 16.43], [0.396, 9.36, 13.561], [3.437, 1.676, 17.599], [8.578, 7.586, 15.145], [9.815, 7.686, 13.666], [8.42, 4.291, 14.761], [7.048, 3.548, 17.742], [4.389, 5.556, 13.864], [8.572, 5.432, 19.002], [2.736, 6.42, 13.421], [0.136, 7.982, 20.491], [10.37, 10.483, 17.087], [1.117, 6.514, 16.9], [1.505, 5.82, 18.891], [6.773, 8.137, 15.732], [10.324, 5.082, 17.169], [0.765, 2.656, 17.509]]}, "structure_after_r2SCAN": {"cell_angstrom": [10.5, 10.5, 30.0], "elements": "O O O O O O O O O Si O O Si Si O Si Si Si O O O O O O O Si O O O O O Si O O O O O O O O O O Si Si Si O Si O O O Si O O O Si Si O O Si Si Si O Si O Si Si O O Si O Si Si O Hf O O Hf Hf Hf O O Hf Hf O O O O Hf O O O O Hf Hf Hf Hf Hf O O O O Hf Hf O O O Hf O Hf O O O Hf Hf O O Hf O O Hf O Hf O O O Hf Hf O O O O O O Hf O O O O O O O O O O O Zr O O O Mo O O O Zr O Mo O O O Zr O O Mo O O O O Mo O Zr O O", "tags": "0110111011010100010100100010011100100001110011011111110100010000010011112111221212211112112211111122211222221222112122222212122111112212221211111111111111111111111111111111", "positions_angstrom": [[2.528, 2.356, 7.752], [2.419, 8.074, 10.932], [9.058, 9.815, 10.64], [9.384, 2.866, 5.48], [2.353, 2.564, 12.167], [0.167, 3.709, 11.798], [3.576, 4.072, 14.704], [5.701, 1.542, 8.138], [4.031, 2.132, 10.132], [1.538, 7.207, 9.878], [9.777, 0.232, 5.749], [1.73, 5.682, 10.302], [1.121, 2.605, 8.526], [7.475, 3.941, 13.516], [4.651, 5.591, 5.21], [5.046, 5.304, 8.364], [5.757, 1.38, 6.525], [10.214, 9.357, 9.607], [10.267, 6.33, 7.565], [7.252, 2.33, 13.222], [6.161, 8.542, 7.867], [0.676, 4.146, 8.37], [8.3, 8.1, 12.421], [8.3, 8.687, 6.198], [2.06, 7.514, 8.35], [2.782, 2.344, 6.134], [2.96, 0.147, 11.458], [6.246, 7.569, 5.424], [6.214, 5.723, 7.332], [0.002, 7.771, 9.906], [1.279, 9.953, 9.607], [9.55, 4.942, 11.487], [2.756, 3.814, 5.446], [6.211, 10.37, 6.05], [6.602, 2.093, 10.587], [10.495, 1.789, 7.685], [9.468, 9.701, 8.204], [2.093, 6.323, 6.041], [4.251, 1.66, 5.912], [4.149, 9.292, 9.489], [1.036, 2.062, 10.027], [6.581, 8.512, 10.408], [6.706, 8.83, 6.37], [8.045, 3.649, 6.066], [2.739, 9.535, 10.31], [4.9, 1.564, 12.544], [3.29, 5.213, 6.028], [8.907, 0.191, 14.328], [0.076, 1.07, 12.358], [4.896, 6.681, 9.277], [3.612, 1.615, 11.601], [5.552, 4.028, 9.188], [7.004, -0.031, 12.066], [10.369, 6.058, 12.335], [1.117, 7.121, 7.079], [6.472, 1.472, 12.086], [1.428, 1.684, 5.485], [7.371, 4.934, 5.238], [9.78, 4.975, 8.331], [0.827, 2.23, 11.598], [6.162, 5.963, 5.727], [6.855, 2.518, 6.089], [9.676, 9.382, 6.633], [8.59, 4.231, 7.506], [10.389, 1.69, 6.053], [5.432, 8.245, 9.283], [3.717, 4.89, 7.558], [0.492, 8.458, 6.388], [7.728, 9.176, 11.385], [9.324, 5.14, 9.894], [5.483, 2.446, 9.465], [10.4, 0.219, 13.764], [3.299, 8.768, 24.867], [7.216, 0.306, 15.455], [8.868, 2.733, 19.764], [5.736, 1.454, 16.133], [1.55, 2.367, 24.437], [1.551, 7.616, 24.434], [8.151, 4.384, 16.83], [6.802, 6.327, 24.803], [4.913, 2.663, 19.456], [3.3, 4.952, 23.336], [5.051, 7.615, 24.435], [8.509, -0.158, 19.203], [6.072, 4.711, 13.652], [0.532, 7.714, 17.726], [6.771, 2.307, 21.095], [-0.196, -0.298, 23.336], [10.244, 5.099, 21.097], [3.306, 7.556, 20.269], [-0.202, 3.518, 24.86], [5.049, 9.082, 23.047], [1.566, 0.855, 20.666], [5.193, 1.025, 20.666], [4.888, 6.483, 20.775], [10.18, 9.128, 19.128], [6.834, 3.783, 19.745], [8.494, 7.828, 18.902], [-0.199, 6.328, 24.803], [3.302, 1.078, 24.809], [1.551, 3.831, 23.045], [8.495, 6.556, 20.498], [6.807, 9.072, 18.942], [8.553, 9.086, 23.043], [1.553, 1.105, 22.855], [8.554, 6.357, 22.849], [8.55, 2.365, 24.43], [-0.199, 8.77, 24.861], [8.429, 1.074, 20.769], [6.798, 3.516, 24.856], [5.047, 1.103, 22.849], [6.802, 1.076, 24.8], [-0.009, 3.953, 19.403], [1.699, 6.469, 20.708], [5.05, 6.354, 22.851], [0.754, 1.118, 14.872], [5.049, 2.366, 24.43], [8.55, 3.835, 23.042], [8.556, 1.106, 22.847], [-0.2, 4.951, 23.335], [1.553, 6.353, 22.852], [6.801, -0.3, 23.334], [10.232, 0.05, 21.186], [3.301, 3.519, 24.862], [6.739, 5.709, 16.566], [6.8, 4.952, 23.335], [3.301, -0.299, 23.34], [1.357, 10.148, 19.174], [6.55, 7.664, 20.458], [5.294, 5.314, 19.172], [3.274, 5.211, 21.278], [3.398, 0.219, 21.175], [1.553, 9.08, 23.043], [8.552, 7.618, 24.431], [6.775, -0.22, 21.153], [3.3, 6.326, 24.807], [-0.199, 1.077, 24.806], [5.048, 3.833, 23.04], [1.244, 2.703, 20.216], [6.801, 8.768, 24.86], [4.443, 3.8, 17.063], [7.389, 9.49, 16.889], [8.704, 1.939, 16.359], [6.251, 9.356, 14.601], [5.598, 0.263, 18.823], [4.806, 5.857, 17.336], [6.874, 5.206, 21.227], [2.749, 6.118, 16.874], [0.504, 6.485, 15.294], [4.815, 2.13, 17.58], [5.602, 7.768, 17.681], [4.002, 4.773, 12.059], [8.172, 4.531, 12.161], [2.068, 5.018, 12.118], [4.87, 6.622, 15.117], [10.345, 1.271, 16.52], [0.384, 9.2, 13.567], [3.321, 1.371, 17.492], [8.456, 7.382, 15.128], [9.757, 7.55, 13.727], [8.358, 4.13, 14.823], [6.929, 3.217, 17.799], [4.304, 5.347, 13.896], [8.389, 5.121, 19.041], [2.647, 6.254, 13.496], [-0.056, 7.667, 20.557], [10.166, 10.156, 17.117], [0.967, 6.204, 16.984], [1.329, 5.484, 18.989], [6.648, 7.839, 15.81], [10.201, 4.768, 17.22], [0.576, 2.311, 17.674]]}, "run_times": ["melt and quench of 2 cells with the learned potential PET-MAD, 64 runs (172 atoms): 2,144 to 6,633 s each on 4 vCPUs (AMD EPYC, Intel Xeon).", "r²SCAN relaxation, 127 runs (172 atoms): 118 to 975 s each on 16 vCPUs (AMD EPYC, Intel Xeon).", "HSE06 single point, 4 runs (172 atoms): 532 to 841 s each on 16 vCPUs (AMD EPYC)."]}